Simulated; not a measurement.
{"formula": "Ir2ZnB2", "space_group": "I4/mmm", "property": "Seebeck coefficient against doping and temperature", "of": {"carriers": "electrons"}, "method": {"name": "Boltzmann equation at a constant relaxation time, on HSE06's bands with spin–orbit coupling", "program": "The DFT code and BoltzTraP2 26.3.1", "known_error": "In our tests on five undoped semimetals at 300 K, it had the wrong sign in two, and missed the measured coefficients by 8 to 79 μV/K, while it gave another, Fe₂VAl, a false gap of about 1 eV. In later tests with the DFT code on ScAs and WSi₂, whose bands overlap by over 1 eV, it had the right signs, and missed their small coefficients by up to 7 μV/K. Our only test on a doped crystal whose bands overlap by over 0.1 eV in r²SCAN was Cu₃SbSe₄, which is really a semiconductor, and there it missed measured coefficients by up to 370 μV/K. Our tests had bands that were fitted to HSE06's levels at fewer k-points."}, "notes": ["Each mass is that of one parabolic band with as many electrons and the same conductivity or Seebeck coefficient. Those are of the electrons alone, and count the undoped crystal's own among them.", "The values without an axis are for grains of all orientations side by side.", "While one sign of carrier conducts, the coefficient depends on how the relaxation time changes with energy, and not on its length. The second set of values has scattering in proportion to the density of states, which in doped crystals missed measurements by more, nearly always falling short, and sometimes had the wrong sign. Among undoped semimetals it had the measured sign in CoSi, NbP, NbAs, TaAs and ScAs, but on r²SCAN's bands not in Fe₂VAl.", "Doping only moves the Fermi level in the static crystal's bands, which is crude at 10²¹ per cm³. Phonon drag and polarons are left out, and whether the crystal can be so doped or so heated isn't calculated."], "caution": "Some of these results are doubtful; see the notes after them.", "structure": {"cell": {"a": 2.967, "c": 12.607}, "sites": [["Ir", "4e", 0, 0, 0.3729], ["Zn", "2a", 0, 0, 0], ["B", "4d", 0, 0.5, 0.25]], "relaxed_in": "r²SCAN", "starting_structure": "a measured one from the Crystallography Open Database"}, "values": {"net_doping_per_cm3": [1e+18, 1e+19, 1e+20, 1e+21], "seebeck_coefficient_microvolt_per_K": {"300 K": [17, 16, 14, -22], "600 K": [21, 20, 17, -29], "900 K": [19, 19, 15, -22]}, "seebeck_coefficient_with_scattering_by_density_of_states_microvolt_per_K": {"300 K": [19, 19, 20, 46], "600 K": [46, 46, 47, 55], "900 K": [61, 61, 62, 64]}, "seebeck_coefficient_by_axis_microvolt_per_K": {"a": {"300 K": [18, 18, 16, -18], "600 K": [25, 24, 21, -22], "900 K": [25, 25, 22, -13]}, "c": {"300 K": [-20, -20, -22, -66], "600 K": [-74, -75, -79, -108], "900 K": [-124, -124, -126, -135]}}, "conductivity_over_relaxation_time_1e18_per_ohm_m_s": {"300 K": [99, 99, 96, 95], "600 K": [110, 110, 110, 110], "900 K": [120, 120, 120, 120]}, "conductivity_over_relaxation_time_by_axis_1e18_per_ohm_m_s": {"a": {"300 K": [140, 140, 140, 130], "600 K": [160, 160, 150, 150], "900 K": [180, 180, 180, 170]}, "c": {"300 K": [12, 12, 12, 22], "600 K": [13, 13, 14, 24], "900 K": [15, 15, 16, 26]}}, "undoped_seebeck_coefficient_microvolt_per_K": {"300 K": 17, "600 K": 21, "900 K": 19}, "undoped_seebeck_coefficient_with_scattering_by_density_of_states_microvolt_per_K": {"300 K": 19, "600 K": 46, "900 K": 61}, "undoped_seebeck_coefficient_by_axis_microvolt_per_K": {"a": {"300 K": 18, "600 K": 25, "900 K": 25}, "c": {"300 K": -20, "600 K": -74, "900 K": -124}}, "undoped_conductivity_over_relaxation_time_1e18_per_ohm_m_s": {"300 K": 99, "600 K": 110, "900 K": 120}, "undoped_conductivity_over_relaxation_time_by_axis_1e18_per_ohm_m_s": {"a": {"300 K": 140, "600 K": 160, "900 K": 180}, "c": {"300 K": 12, "600 K": 13, "900 K": 15}}, "undoped_carriers_of_each_sign_per_cm3": {"300 K": 2.7e+20, "600 K": 3.7e+20, "900 K": 5.2e+20}, "fermi_level_above_the_conduction_band_bottom_eV": {"300 K": [0.11, 0.11, 0.12, 0.23], "600 K": [0.1, 0.1, 0.11, 0.21], "900 K": [0.08, 0.09, 0.1, 0.18]}, "conductivity_mass_in_electron_masses": {"300 K": [0.32, 0.32, 0.32, 0.39], "600 K": [0.37, 0.37, 0.37, 0.44], "900 K": [0.44, 0.44, 0.45, 0.5]}, "seebeck_mass_in_electron_masses": {"300 K": [1.3, 1.3, 1.4, 2.1], "600 K": [1.7, 1.7, 1.8, 2.3], "900 K": [2.0, 2.0, 2.0, 2.2]}, "highest_power_factor_over_relaxation_time_1e10_W_per_m_K2_s": {"300 K": 4.6, "600 K": 8.8, "900 K": 5.8}, "doping_at_that_power_factor_per_cm3": {"300 K": 1e+21, "600 K": 1e+21, "900 K": 1e+21}, "seebeck_coefficient_at_that_power_factor_microvolt_per_K": {"300 K": -22, "600 K": -29, "900 K": -22}, "overlap_of_these_bands_eV": 0.29}, "ground_state": {"method": "r²SCAN", "program": "dft", "energy_above_hull_meV_per_atom": 0, "magnetic_order": "none"}, "notes_on_the_results": {"notes": ["HSE06's levels were calculated at every k-point. A rough fit to them, from r²SCAN's bands, served only to choose the first of those k-points.", "The bands have an overlap of 0.29 eV. A narrow gap or an overlap can change much with the method, and these results with it.", "Within 0.3 eV of their bottom, the conduction bands have minima at a point near k = (0.44, 0.43, 0.95) (4 valleys) and at a point near k = (0.44, 0, 0) (4 valleys, 0.20 eV higher). Here k is in the reciprocal axes of the conventional cell. Valleys with a barrier of under 15 meV between them count as one. Where two bands cross, the interpolation can make the crossing look like a valley.", "The sums count the calculated bands' states within 1.2 eV of the band edges, with BoltzTraP2's limit on the Fermi function's argument (fd._FD_XMAX) set to 60. For the second set, our script finds the mean squared velocity at each energy in bins of 0.005 meV, on up to eight randomly shifted k-meshes.", "BoltzTraP2 interpolated the bands from 745 k-points that symmetry leaves distinct, and misses further points near the edges by about 4 meV. As a check, the sums were repeated with those further points in the interpolation, and on a coarser mesh of the interpolated bands, each time with other random shifts. That changes the given tables of Seebeck coefficients and conductivities by 1% or less, with a coefficient's size taken as at least 86 μV/K and at most 500.", "If the real crystal has a gap, even HSE06 may leave it too narrow or closed, since the structure was relaxed without one, which can move the bonds that set it.", "The undoped crystal's own electrons and holes change the coefficient by 10 μV/K or more up to 10²¹ per cm³ at 300 K, up to 10²¹ at 600 K and up to 10²¹ at 900 K, and the second set's often at heavier doping and lower temperature too. Those values, of which some even have their sign reversed, hang on the overlap, and on giving electrons and holes the same relaxation time.", "The undoped values hang on the overlap, and the coefficient above all on the assumption that electrons and holes have the same relaxation time.", "The highest power factor is sought among the dopings of 10¹⁷ to 10²¹ per cm³ that give the coefficient the carriers' own sign, and leave the Fermi level within 0.5 eV of the overlap. At 300, 600 and 900 K it is still rising at one of those limits. At 300, 600 and 900 K its coefficient is under 100 μV/K in size, so the carriers' own conduction of heat would leave a poor thermoelectric."]}, "run_times": {"this_property": ["r²SCAN+SOC single point with band energies, 9 runs (5 atoms, 1,125 k-points): from 8 s (bands at 128 k-points) to 13 s (bands at 206 k-points) on 16 vCPUs (AMD EPYC), summing to 96 s.", "r²SCAN+SOC single point with band energies (5 atoms, 1,125 k-points, bands at 4 k-points): 17 s on 4 vCPUs (AMD EPYC).", "Gaussian-process model of a hybrid's correction to the bands, 5 runs: 2 to 3 s each on 4 vCPUs (AMD EPYC), summing to 14 s.", "HSE06+SOC single point with band energies, 10 runs (5 atoms, 147 k-points, light settings): from 36 s (bands at 24 k-points) to 4.9 min (bands at 195 k-points) on 16 vCPUs, summing to 19 min.", "BoltzTraP2, band interpolation and Boltzmann transport, 3 runs (5 atoms, 4 bands): from 71 s (745 irreducible k-points) to 81 s (777 irreducible k-points) on 4 vCPUs (Intel Xeon), summing to 3.8 min.", "BoltzTraP2, band interpolation and search for valleys (5 atoms, 4 bands, 745 irreducible k-points): 56 s on 4 vCPUs (Intel Xeon).", "Together these used 5.9 vCPU-hours."]}}